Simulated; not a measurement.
{"formula": "PtSe2", "space_group": "P-3m1", "property": "optical phonons", "units": {"highest phonon at Γ without LO–TO splitting": "cm⁻¹", "highest phonon at Γ with LO–TO splitting": "cm⁻¹", "TO phonon at Γ": "cm⁻¹", "LO phonon at Γ": "cm⁻¹"}, "notes": ["The starting structure is a measured one from the Crystallography Open Database, with 3 atoms in the primitive cell.", "A method without structure_from relaxed the crystal itself. Its time sums all of its runs on this crystal, with any search of magnetic orders. A method with structure_from starts from that ground state, whose runs its time leaves out, and so does one with relaxed_again_from, which then relaxes the crystal by its own method. Runs on elements and free atoms, which many crystals share, are mostly left out too. Machines differ, so like runs' times can differ severalfold. K-points are counted before symmetry."], "caution": "Some of these results are doubtful; see the notes after them.", "calculated": {"learned potentials": [{"method": "PET-MAD, harmonic, on a structure that the potential relaxed and DFT didn't", "program": "the learned potential PET-MAD", "relaxed_again_from": "r²SCAN+rVV10", "calculation": "harmonic phonons in a learned potential", "notes": ["PET-MAD learned no dispersion forces, so the low modes that move whole layers, chains or molecules are unsure."], "values": {"highest phonon at Γ without LO–TO splitting": 222}, "vCPU_hours": 0.027, "longest_run": "phonopy, phonon spectrum and thermal properties from given force constants (3 atoms): 2 s on 4 vCPUs (AMD EPYC)"}, {"method": "PET-OMAD, harmonic, on a structure that the potential relaxed and DFT didn't", "program": "the learned potential PET-OMAD", "relaxed_again_from": "r²SCAN+rVV10", "calculation": "harmonic phonons in a learned potential", "notes": ["PET-OMAD learned no dispersion forces, so the low modes that move whole layers, chains or molecules are unsure."], "caution": "Some of these results are doubtful; see the notes after them.", "values": {"highest phonon at Γ without LO–TO splitting": 215}, "vCPU_hours": 0.022, "longest_run": "phonopy, phonon spectrum and thermal properties from given force constants (3 atoms): 1 s on 4 vCPUs (AMD EPYC)", "notes_on_the_results": {"notes": ["Stability: there are imaginary modes at 3 of the 14 wavevectors that were calculated.", "With every imaginary mode, which is 1.4% of all, taken as a real one of the same size, the sums over the zone give a mean frequency of 153 cm⁻¹, a zero-point energy of 28.4 meV per atom, and at 298 K an entropy of 36.6 and a heat capacity of 23.7 J/(K·mol of atoms)."]}}, {"method": "PET-OMat, harmonic, on a structure that the potential relaxed and DFT didn't", "program": "the learned potential PET-OMat", "relaxed_again_from": "r²SCAN+rVV10", "calculation": "harmonic phonons in a learned potential", "notes": ["PET-OMat learned no dispersion forces, so the low modes that move whole layers, chains or molecules are unsure."], "values": {"highest phonon at Γ without LO–TO splitting": 217}, "vCPU_hours": 0.018, "longest_run": "phonopy, phonon spectrum and thermal properties from given force constants (3 atoms): 1 s on 4 vCPUs (AMD EPYC)"}], "the local density approximation": [{"method": "LDA", "program": "our DFT code", "structure_from": "LDA", "calculation": "lattice dynamics at Γ", "qualified_as": {"highest phonon at Γ with LO–TO splitting": "the same as without the splitting, since it is a metal in LDA"}, "values": {"highest phonon at Γ without LO–TO splitting": 220, "highest phonon at Γ with LO–TO splitting": 220}, "vCPU_hours": 0.13, "longest_run": "Our DFT code, LDA DFPT Γ-point phonons with their ground state (3 atoms, 3,888 k-points): 29 s on 16 vCPUs (AMD EPYC)"}], "GGAs": [{"method": "BLYP", "program": "our DFT code", "structure_from": "BLYP", "calculation": "lattice dynamics at Γ", "caution": "Some of these results are doubtful; see the notes after them.", "values": {"highest phonon at Γ without LO–TO splitting": 210}, "vCPU_hours": 0.023, "longest_run": "Our DFT code, BLYP DFPT Γ-point phonons with their ground state (3 atoms, 192 k-points, cell with vacuum): 21 s on 4 vCPUs (AMD EPYC)"}, {"method": "BLYP", "program": "our DFT code", "structure_from": "BLYP", "calculation": "the dielectric response", "qualified_as": {"TO phonon at Γ": "the highest polar mode's", "LO phonon at Γ": "the highest of several in any direction"}, "caution": "Some of these results are doubtful; see the notes after them.", "values": {"highest phonon at Γ with LO–TO splitting": 210, "TO phonon at Γ": 210, "LO phonon at Γ": 210}, "vCPU_hours": 0.14, "longest_run": "Our DFT code, BLYP DFPT Γ-point phonons, permittivity and Born charges with their ground state (3 atoms, 192 k-points, 400-point k-mesh for the field's response in a reduced basis, cell with vacuum): 2.0 min on 4 vCPUs (Intel Xeon)", "notes_on_the_results": {"notes": ["In BLYP, whose gaps are usually too narrow, the least direct gap is only 1.41 eV, so ε∞, which screens the LO–TO splitting, may be too large."]}}, {"method": "PBE", "program": "our DFT code", "structure_from": "PBE", "calculation": "lattice dynamics at Γ", "caution": "Some of these results are doubtful; see the notes after them.", "values": {"highest phonon at Γ without LO–TO splitting": 222}, "vCPU_hours": 0.012, "longest_run": "Our DFT code, PBE DFPT Γ-point phonons with their ground state (3 atoms, 320 k-points): 11 s on 4 vCPUs (AMD EPYC)"}, {"method": "PBE", "program": "our DFT code", "structure_from": "PBE", "calculation": "the dielectric response", "qualified_as": {"TO phonon at Γ": "the highest polar mode's", "LO phonon at Γ": "the highest of several in any direction"}, "caution": "Some of these results are doubtful; see the notes after them.", "values": {"highest phonon at Γ with LO–TO splitting": 222, "TO phonon at Γ": 222, "LO phonon at Γ": 222}, "vCPU_hours": 0.093, "longest_run": "Our DFT code, PBE DFPT Γ-point phonons, permittivity and Born charges with their ground state (3 atoms, 320 k-points, 600-point k-mesh for the field's response in a reduced basis): 84 s on 4 vCPUs (Intel Xeon)", "notes_on_the_results": {"notes": ["In PBE, whose gaps are usually too narrow, the least direct gap is only 1.01 eV, so ε∞, which screens the LO–TO splitting, may be too large."]}}, {"method": "PBEsol", "program": "our DFT code", "structure_from": "PBEsol", "calculation": "lattice dynamics at Γ", "qualified_as": {"highest phonon at Γ with LO–TO splitting": "the same as without the splitting, since it is a metal in PBEsol"}, "values": {"highest phonon at Γ without LO–TO splitting": 218, "highest phonon at Γ with LO–TO splitting": 218}, "vCPU_hours": 0.16, "longest_run": "Our DFT code, PBEsol DFPT Γ-point phonons with their ground state (3 atoms, 3,888 k-points): 35 s on 16 vCPUs (AMD EPYC)"}, {"method": "PBEsol, harmonic, on the crystal relaxed again in that", "program": "our DFT code", "relaxed_again_from": "r²SCAN+rVV10", "calculation": "harmonic phonons", "qualified_as": {"highest phonon at Γ without LO–TO splitting": "relaxed again to a c axis 8% shorter than its ground state's"}, "values": {"highest phonon at Γ without LO–TO splitting": 217}, "vCPU_hours": 3.8, "longest_run": "Our DFT code, PBEsol single point (12 atoms, 768 k-points): 97 s on 16 vCPUs (Intel Xeon)", "notes_on_the_results": {"notes": ["The crystal was first relaxed again in that method, from 21.16 to 19.87 Å³ per atom (with c 8% shorter than in r²SCAN+rVV10). That method has no dispersion forces, so the low modes that move whole layers, chains or molecules are unsure.", "In PBEsol the crystal relaxed again to a c axis 8% shorter than its ground state's. So a difference from a value for the ground state's structure may be partly the structure's."]}}, {"method": "revPBE", "program": "our DFT code", "structure_from": "revPBE", "calculation": "lattice dynamics at Γ", "caution": "Some of these results are doubtful; see the notes after them.", "values": {"highest phonon at Γ without LO–TO splitting": 220}, "vCPU_hours": 0.013, "longest_run": "Our DFT code, revPBE DFPT Γ-point phonons with their ground state (3 atoms, 243 k-points): 12 s on 4 vCPUs (AMD EPYC)"}, {"method": "revPBE", "program": "our DFT code", "structure_from": "revPBE", "calculation": "the dielectric response", "qualified_as": {"TO phonon at Γ": "the highest polar mode's", "LO phonon at Γ": "the highest of several in any direction"}, "caution": "Some of these results are doubtful; see the notes after them.", "values": {"highest phonon at Γ with LO–TO splitting": 220, "TO phonon at Γ": 220, "LO phonon at Γ": 220}, "vCPU_hours": 0.12, "longest_run": "Our DFT code, revPBE DFPT Γ-point phonons, permittivity and Born charges with their ground state (3 atoms, 243 k-points, 400-point k-mesh for the field's response in a reduced basis): 1.9 min on 4 vCPUs (Intel Xeon)", "notes_on_the_results": {"notes": ["In revPBE, whose gaps are usually too narrow, the least direct gap is only 1.46 eV, so ε∞, which screens the LO–TO splitting, may be too large."]}}, {"method": "RPBE", "program": "our DFT code", "structure_from": "RPBE", "calculation": "lattice dynamics at Γ", "caution": "Some of these results are doubtful; see the notes after them.", "values": {"highest phonon at Γ without LO–TO splitting": 219}, "vCPU_hours": 0.012, "longest_run": "Our DFT code, RPBE DFPT Γ-point phonons with their ground state (3 atoms, 243 k-points): 11 s on 4 vCPUs (AMD EPYC)"}, {"method": "RPBE", "program": "our DFT code", "structure_from": "RPBE", "calculation": "the dielectric response", "qualified_as": {"TO phonon at Γ": "the highest polar mode's", "LO phonon at Γ": "the highest of several in any direction"}, "caution": "Some of these results are doubtful; see the notes after them.", "values": {"highest phonon at Γ with LO–TO splitting": 219, "TO phonon at Γ": 219, "LO phonon at Γ": 219}, "vCPU_hours": 0.11, "longest_run": "Our DFT code, RPBE DFPT Γ-point phonons, permittivity and Born charges with their ground state (3 atoms, 243 k-points, 400-point k-mesh for the field's response in a reduced basis): 1.7 min on 4 vCPUs (Intel Xeon)", "notes_on_the_results": {"notes": ["In RPBE, whose gaps are usually too narrow, the least direct gap is only 1.39 eV, so ε∞, which screens the LO–TO splitting, may be too large."]}}], "GGAs with dispersion forces": [{"method": "BEEF-vdW", "program": "VASP 6.6.1", "structure_from": "BEEF-vdW", "calculation": "lattice dynamics at Γ", "values": {"highest phonon at Γ without LO–TO splitting": 216}}, {"method": "optB86b-vdW", "program": "VASP 6.6.1", "structure_from": "optB86b-vdW", "calculation": "lattice dynamics at Γ", "qualified_as": {"highest phonon at Γ with LO–TO splitting": "the same as without the splitting, since it is a metal in optB86b-vdW"}, "values": {"highest phonon at Γ without LO–TO splitting": 213, "highest phonon at Γ with LO–TO splitting": 213}}, {"method": "optB88-vdW", "program": "VASP 6.6.1", "structure_from": "optB88-vdW", "calculation": "lattice dynamics at Γ", "qualified_as": {"highest phonon at Γ with LO–TO splitting": "the same as without the splitting, since it is a metal in optB88-vdW"}, "values": {"highest phonon at Γ without LO–TO splitting": 211, "highest phonon at Γ with LO–TO splitting": 211}}, {"method": "PBE+D3", "program": "our DFT code", "structure_from": "PBE+D3", "calculation": "lattice dynamics at Γ", "qualified_as": {"highest phonon at Γ with LO–TO splitting": "the same as without the splitting, since it is a metal in PBE+D3"}, "values": {"highest phonon at Γ without LO–TO splitting": 217, "highest phonon at Γ with LO–TO splitting": 217}, "vCPU_hours": 0.15, "longest_run": "Our DFT code, PBE+D3 DFPT Γ-point phonons with their ground state (3 atoms, 3,888 k-points): 33 s on 16 vCPUs (AMD EPYC)"}, {"method": "rev-vdW-DF2", "program": "VASP 6.6.1", "structure_from": "rev-vdW-DF2", "calculation": "lattice dynamics at Γ", "qualified_as": {"highest phonon at Γ with LO–TO splitting": "the same as without the splitting, since it is a metal in rev-vdW-DF2"}, "values": {"highest phonon at Γ without LO–TO splitting": 213, "highest phonon at Γ with LO–TO splitting": 213}}, {"method": "revPBE+D3", "program": "our DFT code", "structure_from": "revPBE+D3", "calculation": "lattice dynamics at Γ", "qualified_as": {"highest phonon at Γ with LO–TO splitting": "the same as without the splitting, since it is a metal in revPBE+D3"}, "values": {"highest phonon at Γ without LO–TO splitting": 220, "highest phonon at Γ with LO–TO splitting": 220}, "vCPU_hours": 0.24, "longest_run": "Our DFT code, revPBE+D3 DFPT Γ-point phonons with their ground state (3 atoms, 3,888 k-points): 53 s on 16 vCPUs (Intel Xeon)"}, {"method": "rVV10", "program": "VASP 6.6.1", "structure_from": "rVV10", "calculation": "lattice dynamics at Γ", "qualified_as": {"highest phonon at Γ with LO–TO splitting": "the same as without the splitting, since it is a metal in rVV10"}, "values": {"highest phonon at Γ without LO–TO splitting": 205, "highest phonon at Γ with LO–TO splitting": 205}}, {"method": "vdW-DF-cx", "program": "VASP 6.6.1", "structure_from": "vdW-DF-cx", "calculation": "lattice dynamics at Γ", "qualified_as": {"highest phonon at Γ with LO–TO splitting": "the same as without the splitting, since it is a metal in vdW-DF-cx"}, "values": {"highest phonon at Γ without LO–TO splitting": 215, "highest phonon at Γ with LO–TO splitting": 215}}, {"method": "vdW-DF2", "program": "VASP 6.6.1", "structure_from": "vdW-DF2", "calculation": "lattice dynamics at Γ", "qualified_as": {"highest phonon at Γ with LO–TO splitting": "the same as without the splitting, since it is a metal in vdW-DF2"}, "values": {"highest phonon at Γ without LO–TO splitting": 199, "highest phonon at Γ with LO–TO splitting": 199}}, {"method": "vdW-DF3-opt2", "program": "VASP 6.6.1", "structure_from": "vdW-DF3-opt2", "calculation": "lattice dynamics at Γ", "qualified_as": {"highest phonon at Γ with LO–TO splitting": "the same as without the splitting, since it is a metal in vdW-DF3-opt2"}, "values": {"highest phonon at Γ without LO–TO splitting": 213, "highest phonon at Γ with LO–TO splitting": 213}}], "meta-GGAs": [{"method": "LAK", "program": "VASP 6.6.1", "structure_from": "LAK", "calculation": "lattice dynamics at Γ", "values": {"highest phonon at Γ without LO–TO splitting": 219}}, {"method": "MS2", "program": "VASP 6.6.1", "structure_from": "MS2", "calculation": "lattice dynamics at Γ", "values": {"highest phonon at Γ without LO–TO splitting": 236}}, {"method": "OFR2", "program": "VASP 6.6.1", "structure_from": "OFR2", "calculation": "lattice dynamics at Γ", "qualified_as": {"highest phonon at Γ with LO–TO splitting": "the same as without the splitting, since it is a metal in OFR2"}, "values": {"highest phonon at Γ without LO–TO splitting": 224, "highest phonon at Γ with LO–TO splitting": 224}}, {"method": "revTPSS", "program": "VASP 6.6.1", "structure_from": "revTPSS", "calculation": "lattice dynamics at Γ", "qualified_as": {"highest phonon at Γ with LO–TO splitting": "the same as without the splitting, since it is a metal in revTPSS"}, "values": {"highest phonon at Γ without LO–TO splitting": 223, "highest phonon at Γ with LO–TO splitting": 223}}, {"method": "r²SCAN", "program": "our DFT code", "structure_from": "r²SCAN", "calculation": "lattice dynamics at Γ", "values": {"highest phonon at Γ without LO–TO splitting": 230}, "vCPU_hours": 0.049, "longest_run": "Our DFT code, r²SCAN DFPT Γ-point phonons with their ground state (3 atoms, 450 k-points): 44 s on 4 vCPUs (AMD EPYC)"}, {"method": "r²SCAN", "program": "our DFT code", "structure_from": "r²SCAN", "calculation": "the dielectric response", "qualified_as": {"TO phonon at Γ": "the highest polar mode's", "LO phonon at Γ": "the highest of several in any direction"}, "caution": "Some of these results are doubtful; see the notes after them.", "values": {"highest phonon at Γ with LO–TO splitting": 230, "TO phonon at Γ": 230, "LO phonon at Γ": 230}, "vCPU_hours": 0.27, "longest_run": "Our DFT code, r²SCAN DFPT Γ-point phonons, permittivity and Born charges with their ground state (3 atoms, 450 k-points, 768-point k-mesh for the field's response in a reduced basis): 4.1 min on 4 vCPUs (Intel Xeon)", "notes_on_the_results": {"notes": ["In r²SCAN, whose gaps are usually too narrow, the least direct gap is only 0.86 eV, so ε∞, which screens the LO–TO splitting, may be too large."]}}, {"method": "r²SCAN+D3", "program": "our DFT code", "structure_from": "r²SCAN+D3", "calculation": "lattice dynamics at Γ", "qualified_as": {"highest phonon at Γ with LO–TO splitting": "the same as without the splitting, since it is a metal in r²SCAN+D3"}, "values": {"highest phonon at Γ without LO–TO splitting": 228, "highest phonon at Γ with LO–TO splitting": 228}, "vCPU_hours": 0.41, "longest_run": "Our DFT code, r²SCAN+D3 DFPT Γ-point phonons with their ground state (3 atoms, 3,900 k-points): 92 s on 16 vCPUs (AMD EPYC)"}, {"method": "r²SCAN+D4", "program": "our DFT code", "structure_from": "r²SCAN+D4", "calculation": "lattice dynamics at Γ", "qualified_as": {"highest phonon at Γ with LO–TO splitting": "the same as without the splitting, since it is a metal in r²SCAN+D4"}, "values": {"highest phonon at Γ without LO–TO splitting": 229, "highest phonon at Γ with LO–TO splitting": 229}, "vCPU_hours": 0.11, "longest_run": "Our DFT code, r²SCAN+D4 finite-difference Γ-point phonons with their ground state (3 atoms, 3,600 k-points): 25 s on 16 vCPUs (AMD EPYC)"}, {"method": "r²SCAN+rVV10", "program": "our DFT code", "structure_from": "r²SCAN+rVV10", "calculation": "lattice dynamics at Γ", "qualified_as": {"highest phonon at Γ with LO–TO splitting": "the same as without the splitting, since it is a metal in r²SCAN+rVV10"}, "values": {"highest phonon at Γ without LO–TO splitting": 228, "highest phonon at Γ with LO–TO splitting": 228}, "vCPU_hours": 0.13, "longest_run": "Our DFT code, r²SCAN+rVV10 finite-difference Γ-point phonons with their ground state (3 atoms, 3,900 k-points): 30 s on 16 vCPUs (AMD EPYC)"}, {"method": "r²SCAN+rVV10, harmonic", "program": "our DFT code", "structure_from": "r²SCAN+rVV10", "calculation": "harmonic phonons", "qualified_as": {"highest phonon at Γ with LO–TO splitting": "the same as without the splitting, since it is a metal in r²SCAN+rVV10"}, "values": {"highest phonon at Γ without LO–TO splitting": 227, "highest phonon at Γ with LO–TO splitting": 227}, "vCPU_hours": 3.5, "longest_run": "Our DFT code, r²SCAN+rVV10 single point (6 atoms, 1,296 k-points): 74 s on 16 vCPUs (AMD EPYC)"}, {"method": "r²SCAN-L", "program": "VASP 6.6.1", "structure_from": "r²SCAN-L", "calculation": "lattice dynamics at Γ", "values": {"highest phonon at Γ without LO–TO splitting": 222}}, {"method": "SCAN", "program": "VASP 6.6.1", "structure_from": "SCAN", "calculation": "lattice dynamics at Γ", "values": {"highest phonon at Γ without LO–TO splitting": 233}}], "hybrid functionals": [{"method": "B3LYP", "program": "our DFT code", "structure_from": "B3LYP", "calculation": "lattice dynamics at Γ", "caution": "Some of these results are doubtful; see the notes after them.", "values": {"highest phonon at Γ without LO–TO splitting": 231}, "vCPU_hours": 1.1, "longest_run": "Our DFT code, B3LYP DFPT Γ-point phonons with their ground state (3 atoms, 144 k-points): 2.1 min on 32 vCPUs (Intel Xeon)"}, {"method": "B3LYP", "program": "our DFT code", "structure_from": "B3LYP", "calculation": "the dielectric response", "qualified_as": {"TO phonon at Γ": "the highest polar mode's", "LO phonon at Γ": "the highest of several in any direction"}, "caution": "Some of these results are doubtful; see the notes after them.", "values": {"highest phonon at Γ with LO–TO splitting": 231, "TO phonon at Γ": 231, "LO phonon at Γ": 231}, "vCPU_hours": 2.5, "longest_run": "Our DFT code, r²SCAN DFPT permittivity and Born charges with their ground state (3 atoms, 144 k-points, 192-point k-mesh for the field's response in a reduced basis): 3.3 min on 4 vCPUs (Intel Xeon)"}, {"method": "HSE06", "program": "our DFT code", "structure_from": "HSE06", "calculation": "lattice dynamics at Γ", "caution": "Some of these results are doubtful; see the notes after them.", "values": {"highest phonon at Γ without LO–TO splitting": 243}, "vCPU_hours": 1.3, "longest_run": "Our DFT code, HSE06 DFPT Γ-point phonons with their ground state (3 atoms, 375 k-points): 2.4 min on 32 vCPUs (AMD EPYC)"}, {"method": "HSE06", "program": "our DFT code", "structure_from": "HSE06", "calculation": "the dielectric response", "qualified_as": {"TO phonon at Γ": "the highest polar mode's", "LO phonon at Γ": "the highest of several in any direction"}, "caution": "Some of these results are doubtful; see the notes after them.", "values": {"highest phonon at Γ with LO–TO splitting": 243, "TO phonon at Γ": 243, "LO phonon at Γ": 243}, "vCPU_hours": 2.5, "longest_run": "Our DFT code, HSE06 DFPT permittivity and Born charges with their ground state (3 atoms, 144 k-points, 864-point k-mesh for the field's response in a reduced basis, 32-point k-mesh for the exact exchange in that response): 4.2 min on 16 vCPUs (AMD EPYC)"}, {"method": "HSE06+D3", "program": "our DFT code", "structure_from": "HSE06+D3", "calculation": "lattice dynamics at Γ", "qualified_as": {"highest phonon at Γ with LO–TO splitting": "the same as without the splitting, since it is a metal in HSE06+D3"}, "values": {"highest phonon at Γ without LO–TO splitting": 241, "highest phonon at Γ with LO–TO splitting": 241}, "vCPU_hours": 18, "longest_run": "Our DFT code, HSE06+D3 finite-difference Γ-point phonons with their ground state (3 atoms, 3,888 k-points): 33 min on 32 vCPUs (AMD EPYC)"}, {"method": "HSEsol", "program": "our DFT code", "structure_from": "HSEsol", "calculation": "lattice dynamics at Γ", "values": {"highest phonon at Γ without LO–TO splitting": 245}, "vCPU_hours": 1.4, "longest_run": "Our DFT code, HSEsol DFPT Γ-point phonons with their ground state (3 atoms, 700 k-points): 2.6 min on 32 vCPUs (Intel Xeon)"}, {"method": "HSEsol", "program": "our DFT code", "structure_from": "HSEsol", "calculation": "the dielectric response", "qualified_as": {"TO phonon at Γ": "the highest polar mode's", "LO phonon at Γ": "the highest of several in any direction"}, "values": {"highest phonon at Γ with LO–TO splitting": 245, "TO phonon at Γ": 245, "LO phonon at Γ": 245}, "vCPU_hours": 4.8, "longest_run": "Our DFT code, HSEsol DFPT permittivity and Born charges with their ground state (3 atoms, 144 k-points, 1,152-point k-mesh for the field's response in a reduced basis, 48-point k-mesh for the exact exchange in that response): 12 min on 16 vCPUs (AMD EPYC)"}, {"method": "PBE0", "program": "our DFT code", "structure_from": "PBE0", "calculation": "lattice dynamics at Γ", "caution": "Some of these results are doubtful; see the notes after them.", "values": {"highest phonon at Γ without LO–TO splitting": 244}, "vCPU_hours": 1.3, "longest_run": "Our DFT code, PBE0 DFPT Γ-point phonons with their ground state (3 atoms, 375 k-points): 2.4 min on 32 vCPUs (Intel Xeon)"}, {"method": "PBE0", "program": "our DFT code", "structure_from": "PBE0", "calculation": "the dielectric response", "qualified_as": {"TO phonon at Γ": "the highest polar mode's", "LO phonon at Γ": "the highest of several in any direction"}, "caution": "Some of these results are doubtful; see the notes after them.", "values": {"highest phonon at Γ with LO–TO splitting": 244, "TO phonon at Γ": 244, "LO phonon at Γ": 244}, "vCPU_hours": 3.9, "longest_run": "Our DFT code, PBE0 DFPT Γ-point phonons with their ground state (3 atoms, 375 k-points): 2.4 min on 32 vCPUs (Intel Xeon)"}, {"method": "r²SCAN0", "program": "our DFT code", "structure_from": "r²SCAN0", "calculation": "lattice dynamics at Γ", "caution": "Some of these results are doubtful; see the notes after them.", "values": {"highest phonon at Γ without LO–TO splitting": 248}, "vCPU_hours": 0.7, "longest_run": "Our DFT code, r²SCAN0 DFPT Γ-point phonons with their ground state (3 atoms, 375 k-points): 2.6 min on 16 vCPUs (AMD EPYC)"}, {"method": "r²SCAN0", "program": "our DFT code", "structure_from": "r²SCAN0", "calculation": "the dielectric response", "qualified_as": {"TO phonon at Γ": "the highest polar mode's", "LO phonon at Γ": "the highest of several in any direction"}, "caution": "Some of these results are doubtful; see the notes after them.", "values": {"highest phonon at Γ with LO–TO splitting": 248, "TO phonon at Γ": 248, "LO phonon at Γ": 248}, "vCPU_hours": 2.5, "longest_run": "Our DFT code, r²SCAN DFPT permittivity and Born charges with their ground state (3 atoms, 375 k-points, 576-point k-mesh for the field's response in a reduced basis, 2,688-point k-mesh for the sum of the electric susceptibility): 2.8 min on 4 vCPUs (Intel Xeon)"}, {"method": "r²SCANh", "program": "our DFT code", "structure_from": "r²SCANh", "calculation": "lattice dynamics at Γ", "values": {"highest phonon at Γ without LO–TO splitting": 237}, "vCPU_hours": 0.78, "longest_run": "Our DFT code, r²SCANh DFPT Γ-point phonons with their ground state (3 atoms, 450 k-points): 88 s on 32 vCPUs (AMD EPYC)"}, {"method": "r²SCANh", "program": "our DFT code", "structure_from": "r²SCANh", "calculation": "the dielectric response", "qualified_as": {"TO phonon at Γ": "the highest polar mode's", "LO phonon at Γ": "the highest of several in any direction"}, "values": {"highest phonon at Γ with LO–TO splitting": 237, "TO phonon at Γ": 237, "LO phonon at Γ": 237}, "vCPU_hours": 3.9, "longest_run": "Our DFT code, r²SCANh DFPT permittivity and Born charges with their ground state (3 atoms, 450 k-points): 2.6 min on 32 vCPUs (Intel Xeon)"}]}, "without_a_value": [{"methods": ["lattice dynamics at Γ, on AM05 in VASP"], "why": "Our set-up doesn't run it: It has no ground state to start from. The electrons did not reach self-consistency."}, {"methods": ["the dielectric response, on r²SCAN+rVV10 in our DFT code"], "why": "Our set-up doesn't run it: A permittivity needs an insulator, and this crystal has no gap, or almost none. That goes by its ground state in r²SCAN+rVV10, and not by the real crystal."}, {"methods": ["the dielectric response, on HSE06+D3 in our DFT code"], "why": "Our set-up doesn't run it: A permittivity needs an insulator, and this crystal has no gap, or almost none. That goes by its ground state in HSE06+D3, and not by the real crystal."}, {"methods": ["the dielectric response, on LDA in our DFT code"], "why": "Our set-up doesn't run it: A permittivity needs an insulator, and this crystal has no gap, or almost none. That goes by its ground state in LDA, and not by the real crystal."}, {"methods": ["the dielectric response, on PBEsol in our DFT code"], "why": "Our set-up doesn't run it: A permittivity needs an insulator, and this crystal has no gap, or almost none. That goes by its ground state in PBEsol, and not by the real crystal."}, {"methods": ["the dielectric response, on revPBE+D3 in our DFT code"], "why": "Our set-up doesn't run it: A permittivity needs an insulator, and this crystal has no gap, or almost none. That goes by its ground state in revPBE+D3, and not by the real crystal."}, {"methods": ["the dielectric response, on r²SCAN+D3 in our DFT code"], "why": "Our set-up doesn't run it: A permittivity needs an insulator, and this crystal has no gap, or almost none. That goes by its ground state in r²SCAN+D3, and not by the real crystal."}, {"methods": ["the dielectric response, on r²SCAN+D4 in our DFT code"], "why": "Our set-up doesn't run it: A permittivity needs an insulator, and this crystal has no gap, or almost none. That goes by its ground state in r²SCAN+D4, and not by the real crystal."}, {"methods": ["the dielectric response, on PBE+D3 in our DFT code"], "why": "Our set-up doesn't run it: A permittivity needs an insulator, and this crystal has no gap, or almost none. That goes by its ground state in PBE+D3, and not by the real crystal."}], "notes_on_the_results": {"notes_on_several_methods": [{"methods": ["BLYP", "PBE", "revPBE", "RPBE", "B3LYP", "HSE06", "PBE0", "r²SCAN0"], "note": "Its relaxation moved far from the starting structure, so its bonding may differ from the real crystal's."}, {"methods": ["BLYP", "PBE", "revPBE", "RPBE", "B3LYP", "HSE06", "PBE0"], "note": "Its layers, chains or molecules are all but unbound in this functional, so its volume probably depends on where the relaxation stopped."}, {"methods": ["BLYP in our DFT code, on the structure from BLYP", "PBE in our DFT code, on the structure from PBE", "revPBE in our DFT code, on the structure from revPBE", "RPBE in our DFT code, on the structure from RPBE", "r²SCAN in our DFT code, on the structure from r²SCAN"], "note": "The k-mesh may be coarse for the vibrations. It wasn't refined further, since a small error in their forces would change the static permittivity by under 4%."}, {"methods": ["B3LYP in our DFT code, on the structure from B3LYP", "PBE0 in our DFT code, on the structure from PBE0", "r²SCAN0 in our DFT code, on the structure from r²SCAN0", "r²SCANh in our DFT code, on the structure from r²SCANh"], "note": "The field's k-mesh was a little too coarse. So the response is corrected by two thirds of the change that r²SCAN shows from that mesh to a converged one, since HSE06's electronic permittivity changed by about that share in our tests."}]}}